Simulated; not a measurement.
{"formula": "NbFe4Ru", "space_group": "F-43m", "property": "surface energy and work function", "of": {"face": "(1 1 0)", "termination": "half a plane of Fe, with NbFe2Ru at 1.20 Å beneath it as cut"}, "method": {"name": "r²SCAN on a slab", "program": "dft", "known_error": "In our r²SCAN tests on four faces of Fe and Ni, work functions were 0.25 to 1.0 eV too low, and Fe's mean surface energy matched measurement; other magnets' are untested."}, "notes": ["The slab was started in the crystal's magnetic order, and no other was tried at the face.", "The surface stress is rough: in our test on one face of a metal, it went from 0.8 to 1.9 N/m with the mesh and the thickness.", "The moments are sizes, for each element's outermost atoms, however deep those lie. Each is within a sphere whose radius is about 0.4 of its atom's shortest bond, so a change in that bond at the face changes the value by that alone.", "The cut leaves half of one plane on each side, and a face that ends in a whole plane can have very different values.", "The cut breaks 21.3 Fe–Ru (2.82 Å), 21.3 Nb–Fe (2.82 Å), 18.3 Fe–Fe (2.40 to 2.41 Å) and 6.1 Nb–Ru (2.95 Å) bonds per nm², for the two new faces together.", "The slab is bare and stoichiometric. A learned potential (PET-OMat) chose its cut and starting positions, from which r²SCAN relaxed it. A reconstruction may have been missed, and no other thickness was tried.", "The remaining notes are on the crystal's structure and ground state.", "r²SCAN puts the magnetic metals Cr, Fe and Co too low in energy beside many of their compounds, so one that has been made can seem unstable, most of all where that element is among its competing phases.", "r²SCAN can give a metal moments that are too large, or that the real one lacks, and can choose the wrong order."], "caution": "The crystal's structure or ground state is in some doubt; see the notes after the results.", "values": {"surface_energy_J_per_m2": 2.58, "work_function_eV": 4.06, "tensile_surface_stress_averaged_over_directions_N_per_m": 2.5, "outer_atoms_move_out_from_slab_middle_A": {"Fe": -0.08}, "moment_within_spheres_of_topmost_atoms_μB": {"Fe": 3.1, "Nb": 0.81, "Ru": 1.07}, "their_moment_within_spheres_in_the_crystal_μB": {"Fe": 2.73, "Nb": 0.56, "Ru": 1.41}}, "structure": {"cell": {"a": 6.812}, "sites": [["Nb", "4a", 0, 0, 0], ["Fe", "16e", 0.6248, 0.6248, 0.6248], ["Ru", "4c", 0.25, 0.25, 0.25]], "relaxed_in": "r²SCAN", "starting_structure": "a calculated one from the Alexandria database", "slab": {"atoms": 60, "thickness_A": 12.0, "surface_cell": {"a": 8.34, "b": 8.34, "gamma": 70.5}}}, "ground_state": {"method": "r²SCAN", "program": "dft", "energy_above_hull_meV_per_atom": 70, "magnetic_order": "ferrimagnetic"}, "notes_on_the_results": {"notes": ["Another cut of this face gives 2.54 J/m², as the mean of its two sides.", "Another cut of this face gives 2.58 J/m², as the mean of its two sides.", "The remaining notes are on the crystal's structure and ground state.", "The ground state leaves out spin–orbit coupling, which is strong on Ru, and can change or remove the moments, and with them the order and any gap."]}, "run_times": {"this_property": ["The learned potential PET-OMat, first guess at the structure, which DFT may not use (6 atoms): 10 s on 4 vCPUs (Intel Xeon).", "The learned potential PET-OMat, screening and relaxations of candidate slabs, 3 runs (at most 96 atoms): from 31 s (1 face) to 2.4 min (7 faces) on 16 vCPUs, summing to 3.6 min.", "r²SCAN relaxation in a fixed cell, 8 runs (spin-polarised, cell with vacuum): from 35 s (18 atoms, 64 k-points, 4 steps) to 6.9 min (60 atoms, 24 k-points, 5 steps) on 16 vCPUs (Intel Xeon), summing to 27 min.", "r²SCAN single point, 12 runs (spin-polarised): from 73 s (18 atoms, 144 k-points, cell with vacuum) to 13 min (60 atoms, 49 k-points, cell with vacuum) on 16 vCPUs, summing to 50 min.", "r²SCAN single point, 2 runs (6 atoms, spin-polarised): 3.8 min (2,448 k-points) and 4.4 min (2,880 k-points) on 4 vCPUs (Intel Xeon).", "Together these used 22 vCPU-hours.", "These runs were for 8 cuts of its faces together."]}}